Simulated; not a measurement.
{"formula": "Cd2GeO4", "space_group": "Pnma", "property": "the gap and the moments in a hybrid functional", "method": {"name": "a hybrid functional, starting from the crystal as relaxed in r²SCAN", "program": "dft", "settings": {"hybrid": "r2SCAN0"}, "run_in": "r²SCAN0", "as_run": ["The DFT code calculated the crystal as relaxed in r²SCAN, with no atom moved, in r²SCAN0, which has 25% exact exchange at every range, with the rest of exchange and correlation from r²SCAN."], "in_general": "Bands and any moments are made self-consistent in the hybrid from the ground state's magnetic order, with atoms held and without spin–orbit coupling. The less a crystal screens, the more exact exchange it needs. In our tests against 125 nonmagnetic solids' measured gaps, HSE06 was mostly nearer where PBE0 gave under 5 eV, which averaged 0.5 too wide. PBE0 was nearer above. Beyond 6.5 eV both fell short. The DFT code gives the levels and the moments, and our own scripts find the band edges among them."}, "notes": ["The DFT code calculated the crystal as relaxed in r²SCAN, with no atom moved, in r²SCAN0, which has 25% exact exchange at every range, with the rest of exchange and correlation from r²SCAN."], "structure": {"cell": {"a": 11.179, "b": 6.597, "c": 5.22}, "sites": [["Cd", "4a", 0, 0, 0], ["Cd", "4c", 0.2197, 0.25, 0.4883], ["Ge", "4c", 0.4017, 0.25, 0.933], ["O", "4c", 0.0471, 0.25, 0.7105], ["O", "4c", 0.4038, 0.25, 0.2668], ["O", "8d", 0.1652, 0.539, 0.2801]], "relaxed_in": "r²SCAN", "starting_structure": "a measured one from the Crystallography Open Database"}, "values": {"band_gap_by_r²SCAN0_in_eV": 3.88}, "notes_on_the_results": {"notes": ["Band gap (r²SCAN0): 3.88 eV, direct, at Γ. r²SCAN's own gap is 1.75 eV, and direct."]}, "run_times": {"this_calculation": ["r²SCAN0 single point with band energies (28 atoms, 30 k-points, bands at 7 k-points): 51 s on 16 vCPUs (AMD EPYC)."]}}